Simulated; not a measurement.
{"material": "amorphous Hf₀.₉B₀.₁O₁.₉₅ on Si", "family": "amorphous insulators on silicon, germanium and other cubic channels", "design": {"channel": "Si", "host": "Hf", "guest": "B", "share": 0.1, "nitrogen": 0}, "what": "one cell of amorphous Hf₀.₉B₀.₁O₁.₉₅", "formula": "Hf31B4O68", "method": "Quenched from the melt with the learned potential PET-MAD, which also gave the vibrations, and relaxed with its cell in r²SCAN (our DFT code). The gap with vibrations is from one snapshot, so its difference from the gap at rest is noisy. A gap is at Γ. It passes over one filled level for every 20 anions, and up to as many empty ones that are spread over fewer than ten atoms. The optical permittivity is from r²SCAN in VASP.", "check_against_measurements": {"summary": "This method failed its check, against internal photoemission from one group on 12 channels and photoemission from seven groups on silicon. Between channels, a change in the insulator's conduction edge over the channel's valence edge was 0.68 eV off (root mean square), where 0.5 was allowed and predicting no change gives 0.70. A change of insulator was 0.69 eV off for electrons, against 0.64, and 0.87 for holes, against 0.92. Without silica, both were about twice as far off as predicting no change. Against internal photoemission, the conduction edges of insulators other than silica lay 0.5 eV too low on silicon, on average, and 0.5 eV too high on germanium. Barriers for holes were 0.7 eV too high on average, and Al₂O₃'s and HfO₂'s on silicon 0.9 to 2.3 eV too high. Nine of the alloy channels weren't compared, SiGe among them. The channel's gap, which the barrier for electrons subtracts, is unchecked, as are the density, the permittivity and the bonds.", "properties": {}}, "caveats": ["By our own rule, a cell is partly crystallised if its cations' strongest Bragg peak is over half a perfect crystal's. Glassy ones have 0.15 to 0.4 of it, and some lie between.", "The hybrid's gaps of these glasses can miss those of real films by about 2 eV either way. Silica's is 9.9 eV against a measured 8.9 (Afanas'ev and Stesmans, 2000)."], "quench_ps": 13.8, "partly_crystallised": false, "density_g_cm3": 8.368, "optical_permittivity_zz": 3.917, "gap_ev": {"r2scan": 4.481, "hse06": 5.62, "dielectric_dependent_pbe0": 6.441, "dielectric_dependent_pbe0_with_vibrations": 6.094}, "cations": {"B": {"anions_around": 3.25, "median_bond_angstrom": 1.393}, "Hf": {"anions_around": 6.452, "median_bond_angstrom": 2.108}}, "largest_force_left_ev_angstrom": 0.058, "structure_from_learned_potential": {"lattice_angstrom": [[10.963, 0.0, 0.0], [0.0, 10.963, 0.0], [0.0, 0.0, 10.963]], "sites_fractional": [["B", 0.7144, 0.8381, 0.3668], ["O", 0.3888, 0.1725, 0.3062], ["Hf", 0.1189, 0.5046, 0.7813], ["Hf", 0.5036, 0.5669, 0.1938], ["Hf", 0.7032, 0.3613, 0.2713], ["Hf", 0.1994, 0.2166, 0.5666], ["O", 0.3793, 0.5056, 0.3358], ["O", 0.713, 0.1218, 0.7297], ["O", 0.234, 0.0243, 0.1333], ["O", 0.3685, 0.3091, 0.5582], ["O", 0.4501, 0.9823, 0.8432], ["O", 0.4862, 0.512, 0.6494], ["Hf", 0.9082, 0.6428, 0.3157], ["O", 0.699, 0.8145, 0.4933], ["Hf", 0.3632, 0.0719, 0.9953], ["O", 0.8795, 0.7305, 0.9331], ["O", 0.6898, 0.8703, 0.8182], ["Hf", 0.5365, 0.8336, 0.9171], ["O", 0.2195, 0.3337, 0.377], ["Hf", 0.2091, 0.5322, 0.411], ["B", 0.014, 0.7744, 0.6851], ["Hf", 0.3609, 0.6817, 0.6652], ["O", 0.0532, 0.687, 0.7666], ["O", 0.7909, 0.7758, 0.296], ["O", 0.8888, 0.7729, 0.665], ["O", 0.5137, 0.413, 0.88], ["Hf", 0.501, 0.1054, 0.7177], ["O", 0.3919, 0.7031, 0.1567], ["O", 0.1418, 0.578, 0.9619], ["O", 0.8262, 0.3153, 0.1244], ["O", 0.2126, 0.0321, 0.8894], ["Hf", 0.8372, 0.4675, 0.0322], ["O", 0.4057, 0.2177, 0.8536], ["O", 0.0227, 0.2696, 0.5741], ["Hf", 0.9115, 0.3995, 0.5078], ["Hf", 0.0366, 0.7164, 0.0377], ["O", 0.6329, 0.9236, 0.3233], ["O", 0.5204, 0.7308, 0.753], ["O", 0.7901, 0.5227, 0.4128], ["Hf", 0.4228, 0.3313, 0.3806], ["Hf", 0.6136, 0.5658, 0.4971], ["O", 0.5916, 0.6349, 0.3306], ["Hf", 0.8742, 0.1516, 0.2325], ["O", 0.3151, 0.5406, 0.808], ["O", 0.1065, 0.0752, 0.6574], ["Hf", 0.4975, 0.8686, 0.4759], ["O", 0.2256, 0.5724, 0.5855], ["O", 0.2025, 0.3445, 0.7268], ["O", 0.4738, 0.6924, 0.5133], ["O", 0.3448, 0.8585, 0.596], ["Hf", 0.3127, 0.6458, 0.9813], ["Hf", 0.8237, 0.9079, 0.9515], ["O", 0.292, 0.2357, 0.0732], ["O", 0.334, 0.0933, 0.6457], ["O", 0.2075, 0.7833, 0.0502], ["O", 0.5946, 0.3896, 0.4314], ["O", 0.9931, 0.1813, 0.8793], ["Hf", 0.582, 0.5663, 0.8074], ["O", 0.5192, 0.3623, 0.2049], ["O", 0.8834, 0.0236, 0.5674], ["O", 0.8872, 0.9823, 0.7957], ["Hf", 0.9357, 0.1457, 0.71], ["Hf", 0.4467, 0.3266, 0.0319], ["O", 0.8013, 0.2953, 0.6441], ["O", 0.9687, 0.5037, 0.6529], ["O", 0.3677, 0.487, 0.0673], ["O", 0.6868, 0.5048, 0.1437], ["O", 0.9242, 0.0167, 0.3345], ["O", 0.7375, 0.5384, 0.8924], ["Hf", 0.2991, 0.8542, 0.2077], ["O", 0.0112, 0.7653, 0.4243], ["Hf", 0.0355, 0.9648, 0.4628], ["B", 0.6969, 0.2381, 0.6802], ["O", 0.0262, 0.5059, 0.3968], ["Hf", 0.7575, 0.9232, 0.6517], ["O", 0.5127, 0.6561, 0.966], ["Hf", 0.0742, 0.0783, 0.0014], ["O", 0.6634, 0.8729, 0.0458], ["O", 0.154, 0.107, 0.4196], ["O", 0.1518, 0.8958, 0.3277], ["Hf", 0.2397, 0.9432, 0.7236], ["O", 0.2955, 0.781, 0.8185], ["O", 0.0933, 0.8545, 0.6349], ["Hf", 0.8647, 0.6074, 0.77], ["O", 0.2062, 0.6921, 0.3253], ["O", 0.5279, 0.1497, 0.0553], ["O", 0.8584, 0.2915, 0.3631], ["O", 0.7981, 0.0472, 0.0906], ["O", 0.0305, 0.7517, 0.2156], ["O", 0.9336, 0.5747, 0.138], ["O", 0.5772, 0.2748, 0.676], ["B", 0.102, 0.7763, 0.3263], ["O", 0.0468, 0.1763, 0.1588], ["O", 0.7137, 0.5833, 0.6619], ["Hf", 0.2169, 0.1743, 0.2553], ["O", 0.4434, 0.9258, 0.0775], ["O", 0.3991, 0.9165, 0.3397], ["O", 0.9574, 0.4758, 0.881], ["Hf", 0.3896, 0.3729, 0.7354], ["O", 0.0009, 0.915, 0.0164], ["O", 0.5767, 0.9845, 0.6001], ["Hf", 0.6205, 0.0231, 0.1577], ["O", 0.6821, 0.1722, 0.2582]]}, "structure_after_r2scan": {"lattice_angstrom": [[11.343, 0.151, 0.093], [0.151, 11.059, 0.114], [0.093, 0.114, 10.546]], "sites_fractional": [["B", 0.7143, 0.8366, 0.3678], ["O", 0.3874, 0.1836, 0.3023], ["Hf", 0.1214, 0.511, 0.7792], ["Hf", 0.5095, 0.569, 0.1776], ["Hf", 0.7082, 0.3678, 0.2781], ["Hf", 0.2028, 0.2164, 0.5709], ["O", 0.3749, 0.503, 0.345], ["O", 0.6902, 0.1102, 0.718], ["O", 0.2362, 0.0276, 0.1352], ["O", 0.3927, 0.2804, 0.5734], ["O", 0.4634, 0.993, 0.8306], ["O", 0.4883, 0.5145, 0.6494], ["Hf", 0.9114, 0.6447, 0.3216], ["O", 0.6968, 0.8147, 0.4979], ["Hf", 0.3642, 0.0706, 0.985], ["O", 0.8723, 0.7273, 0.9394], ["O", 0.6928, 0.8543, 0.8131], ["Hf", 0.5341, 0.8371, 0.9144], ["O", 0.2273, 0.3331, 0.4015], ["Hf", 0.2059, 0.5307, 0.4124], ["B", 0.0113, 0.7789, 0.6877], ["Hf", 0.3643, 0.6806, 0.6618], ["O", 0.0491, 0.6904, 0.7739], ["O", 0.7901, 0.7738, 0.2957], ["O", 0.8913, 0.7818, 0.668], ["O", 0.5127, 0.4143, 0.8873], ["Hf", 0.4918, 0.1217, 0.6927], ["O", 0.3815, 0.6952, 0.1602], ["O", 0.1471, 0.575, 0.966], ["O", 0.834, 0.3178, 0.1245], ["O", 0.2166, 0.027, 0.8864], ["Hf", 0.8437, 0.4719, 0.0345], ["O", 0.4046, 0.2218, 0.8492], ["O", 0.027, 0.2725, 0.5814], ["Hf", 0.9155, 0.3974, 0.5116], ["Hf", 0.0336, 0.7123, 0.0318], ["O", 0.6336, 0.9228, 0.3205], ["O", 0.5133, 0.7248, 0.7592], ["O", 0.79, 0.5177, 0.4111], ["Hf", 0.4276, 0.3338, 0.3856], ["Hf", 0.6151, 0.5663, 0.4958], ["O", 0.5903, 0.6314, 0.3208], ["Hf", 0.8811, 0.1571, 0.2327], ["O", 0.3146, 0.5422, 0.8089], ["O", 0.1034, 0.0709, 0.6526], ["Hf", 0.4952, 0.8706, 0.4679], ["O", 0.2236, 0.5794, 0.5891], ["O", 0.21, 0.353, 0.7177], ["O", 0.4811, 0.6957, 0.5112], ["O", 0.3421, 0.8544, 0.5862], ["Hf", 0.3078, 0.6476, 0.9828], ["Hf", 0.8169, 0.9044, 0.9551], ["O", 0.2909, 0.2377, 0.0687], ["O", 0.3222, 0.083, 0.6408], ["O", 0.1974, 0.7804, 0.0505], ["O", 0.5941, 0.3916, 0.4358], ["O", 0.0026, 0.1692, 0.8823], ["Hf", 0.5867, 0.5637, 0.8138], ["O", 0.5273, 0.368, 0.2051], ["O", 0.8852, 0.0245, 0.5682], ["O", 0.8678, 0.9931, 0.8013], ["Hf", 0.942, 0.1421, 0.7104], ["Hf", 0.4428, 0.3227, 0.0401], ["O", 0.8057, 0.2815, 0.6599], ["O", 0.9685, 0.5114, 0.6502], ["O", 0.3674, 0.4844, 0.0712], ["O", 0.6934, 0.504, 0.1421], ["O", 0.9278, 0.0152, 0.3306], ["O", 0.7422, 0.5342, 0.89], ["Hf", 0.2933, 0.8482, 0.2043], ["O", 0.0091, 0.7629, 0.4291], ["Hf", 0.0379, 0.9689, 0.4636], ["B", 0.6967, 0.2329, 0.6868], ["O", 0.0273, 0.5006, 0.3978], ["Hf", 0.7493, 0.9351, 0.6496], ["O", 0.5247, 0.6536, 0.982], ["Hf", 0.0793, 0.062, 0.0067], ["O", 0.6516, 0.8944, 0.0433], ["O", 0.1535, 0.108, 0.4163], ["O", 0.1475, 0.8914, 0.3259], ["Hf", 0.2364, 0.9376, 0.7174], ["O", 0.2941, 0.7783, 0.817], ["O", 0.0911, 0.855, 0.6357], ["Hf", 0.8631, 0.6138, 0.7671], ["O", 0.198, 0.6889, 0.3227], ["O", 0.5182, 0.1404, 0.064], ["O", 0.8605, 0.2894, 0.3697], ["O", 0.8025, 0.0495, 0.0937], ["O", 0.0258, 0.7523, 0.2141], ["O", 0.9358, 0.575, 0.1428], ["O", 0.5874, 0.2867, 0.6864], ["B", 0.0964, 0.7745, 0.3262], ["O", 0.0506, 0.1734, 0.1594], ["O", 0.7133, 0.587, 0.6597], ["Hf", 0.2204, 0.1771, 0.2509], ["O", 0.414, 0.9037, 0.0492], ["O", 0.4009, 0.9168, 0.3246], ["O", 0.9636, 0.486, 0.884], ["Hf", 0.3932, 0.3801, 0.739], ["O", 0.9952, 0.9085, 0.0075], ["O", 0.5658, 0.993, 0.5814], ["Hf", 0.6345, 0.0393, 0.1651], ["O", 0.6902, 0.1807, 0.264]]}, "run_times": ["r²SCAN and HSE06 on the channel's crystal in our DFT code (8 atoms): 26 s on 16 vCPUs (Intel Xeon).", "melt, quench and vibrations of the glass with PET-MAD, 6 runs (103 atoms): 1,745 to 2,161 s each on 4 vCPUs (AMD EPYC).", "r²SCAN relaxation of the glass in our DFT code, 6 runs (103 atoms): 133 to 695 s each on 16 vCPUs (AMD EPYC, Intel Xeon).", "levels of the glass in our DFT code, once with HSE06 and twice with dielectric-dependent PBE0, 6 runs (103 atoms): 471 to 980 s each on 16 vCPUs (AMD EPYC).", "melt and quench of the insulator on the channel with PET-MAD, 10 runs (216 atoms): 718 to 1,140 s each on 16 vCPUs (Intel Xeon).", "r²SCAN relaxation of the stack in our DFT code, 10 runs (216 atoms): 165 to 324 s each on 16 vCPUs (AMD EPYC, Intel Xeon)."]}